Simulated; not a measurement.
{"formula": "Ba2VN3", "space_group": "Cmcm", "property": "spin–orbit splittings at the band edges", "method": {"name": "r²SCAN with spin–orbit coupling", "program": "dft", "known_error": "In our tests on 11 semiconductors with no atom heavier than tellurium, r²SCAN's split-off energies were typically 5% under the measured ones (in Carrier and Wei, arXiv:cond-mat/0403409), while its gaps are usually too narrow, and its spin splittings have had only one test against measurement (Sakano et al., arXiv:1205.3005)."}, "notes": ["The bands, and so the gap, were made self-consistent with spin–orbit coupling, with no atom moved.", "The crystal has an inversion, which with time reversal keeps every level twofold, so no band's spins are split.", "Coordinates of k are in the reciprocal axes of the conventional cell.", "The remaining notes are on the crystal's structure and ground state.", "The gap in r²SCAN is typically 20 to 30% too narrow, by our tests."], "caution": "The crystal's structure or ground state is in some doubt; see the notes after the results.", "structure": {"cell": {"a": 12.032, "b": 6.5, "c": 5.849}, "sites": [["Ba", "8g", 0.1498, 0.272, 0.25], ["V", "4c", 0, 0.8258, 0.25], ["N", "4a", 0, 0, 0], ["N", "8g", 0.1256, 0.6825, 0.25]], "relaxed_in": "r²SCAN", "starting_structure": "a guess, made by putting other elements into another crystal's structure, and relaxing or resizing it with learned potentials"}, "values": {"r²SCAN_gap_without_the_coupling_eV": 1.12, "r²SCAN_gap_with_the_coupling_eV": 1.12, "valence_top_at": "near k = (1, 0.33, 0)", "conduction_bottom_at": "zone-boundary point k = (1, 0, 0)", "valence_spin_splitting_meV": 0, "valence_spin_splitting_coefficient_α_eV_Å": 0, "conduction_spin_splitting_meV": 0, "conduction_spin_splitting_coefficient_α_eV_Å": 0}, "ground_state": {"method": "r²SCAN", "program": "dft", "energy_above_hull_meV_per_atom": 66, "magnetic_order": "none"}, "notes_on_the_results": {"notes": ["Without the coupling, neither edge is a threefold level that lies clear of the other bands, so no split-off energy is given.", "The remaining notes are on the crystal's structure and ground state.", "The crystal lies 66 meV per atom above another structure of this formula, one from the Materials Project in space group Cmce."]}, "run_times": {"this_property": ["r²SCAN+SOC single point with band energies (12 atoms, 48 k-points, with a search for the band edges over many further k-points): 12 s on 16 vCPUs (AMD EPYC)."]}}